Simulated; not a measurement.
{"formula": "ScAsS3", "space_group": "Pnma", "property": "surface energy and band edges", "of": {"face": "(1 0 3)", "termination": "S, with As at 0.26 Å, S at 2.03 Å, 2 S at 2.22 Å, S at 2.38 Å, ScS at 2.57 Å and ScAs at 3.49 Å beneath it as cut"}, "method": {"name": "r²SCAN+rVV10 on a slab, with HSE06 for the band edges that are marked so", "program": "dft", "known_error": "In our tests on ten faces, ionisation energies were on average 0.4 eV off in HSE06 and 0.8 in r²SCAN, and up to 1.1 and 1.7 too low (MgO), and seven faces' affinities 0.3 and 0.4 eV off on average, and up to 0.9 and 1.2; the surface energy is untested."}, "notes": ["The band edges are the crystal's own, and leave out the face's states in the gap.", "Layers, chains or molecules can stay where the learned potential left them, with forces under the limit, so the outer atoms' moves are unsure.", "The cut isn't flat, but goes round some atoms.", "The cut breaks no bond between nearest neighbours.", "The slab is bare and stoichiometric. A learned potential (PET-OMat) chose its cut and starting positions, from which r²SCAN+rVV10 relaxed it, with its middle held. A reconstruction may have been missed."], "caution": "The crystal's structure or ground state is in some doubt; see the notes after the results.", "values": {"surface_energy_J_per_m2": 0.26, "ionisation_energy_eV": 5.86, "electron_affinity_eV": 4.82, "ionisation_energy_hse06_eV": 6.16, "electron_affinity_hse06_eV": 4.57, "gap_at_face_eV": 0.77, "empty_surface_states_below_conduction_bottom_eV": 0.27, "tensile_surface_stress_averaged_over_directions_N_per_m": 0.1, "outer_atoms_move_out_from_slab_middle_A": {"S": 0.14}}, "structure": {"cell": {"a": 9.532, "b": 3.614, "c": 12.889}, "sites": [["Sc", "4c", 0.1503, 0.25, 0.0364], ["As", "4c", 0.0607, 0.25, 0.639], ["S", "4c", 0.1624, 0.25, 0.478], ["S", "4c", 0.304, 0.25, 0.2062], ["S", "4c", 0.4926, 0.25, 0.6183]], "relaxed_in": "r²SCAN+rVV10", "starting_structure": "a calculated one from the Alexandria database", "slab": {"atoms": 100, "thickness_A": 19.6, "surface_cell": {"a": 3.61, "b": 31.37, "gamma": 90.0}}}, "ground_state": {"method": "r²SCAN+rVV10", "program": "dft", "energy_above_hull_meV_per_atom": 48, "magnetic_order": "none"}, "notes_on_the_results": {"notes": ["The remaining notes are on the crystal's structure and ground state.", "At its size, the gap in r²SCAN+rVV10 is typically 20 to 40% too narrow, by our tests, and can be under half the real one."]}, "run_times": {"this_property": ["The learned potential PET-OMat, first guess at the structure, which DFT may not use (20 atoms): 13 s on 4 vCPUs (AMD EPYC).", "The learned potential PET-OMat, screening and relaxations of candidate slabs, 3 runs (at most 128 atoms): from 81 s (1 face) to 5.6 min (14 faces) on 16 vCPUs, summing to 8.8 min.", "r²SCAN+rVV10 relaxation in a fixed cell, 6 runs (cell with vacuum): from 18 s (20 atoms, 10 k-points, 7 steps) to 2.1 min (100 atoms, 7 k-points, 7 steps) on 16 vCPUs (AMD EPYC), summing to 5.3 min.", "r²SCAN+rVV10 single point, 3 runs (20 atoms): from 18 s (8 k-points, cell with vacuum) to 36 s (18 k-points, cell with vacuum) on 4 vCPUs (AMD EPYC), summing to 75 s.", "r²SCAN+rVV10 single point, 9 runs: from 8 s (20 atoms, 72 k-points) to 73 s (100 atoms, 8 k-points, cell with vacuum) on 16 vCPUs (AMD EPYC), summing to 4.1 min.", "r²SCAN+rVV10 single point with band energies, 3 runs (cell with vacuum): from 35 s (40 atoms, 18 k-points, bands at 21 k-points) to 2.5 min (100 atoms, 8 k-points, bands at 15 k-points) on 16 vCPUs (AMD EPYC), summing to 4.3 min.", "r²SCAN+rVV10 single point with band energies, 2 runs (20 atoms, bands at 1 k-point): 13 s (24 k-points) and 17 s (48 k-points) on 4 vCPUs (AMD EPYC).", "HSE06 single point with band energies (20 atoms, 48 k-points, bands at 2 k-points): 25 s on 32 vCPUs (AMD EPYC).", "HSE06 single point, 3 runs (cell with vacuum): from 33 s (20 atoms, 8 k-points) to 3.8 min (60 atoms, 5 k-points) on 16 vCPUs (AMD EPYC), summing to 5.6 min.", "Together these used 7.9 vCPU-hours.", "These runs were for 3 cuts of its faces together."]}}